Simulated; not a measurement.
{"formula": "YbTe2", "space_group": "P4/nmm", "property": "plasma frequency and Fermi velocity", "method": {"name": "r²SCAN+rVV10", "program": "The DFT code and BoltzTraP2 26.3.1", "known_error": "In our tests on 28 metals, its plasma frequencies missed the measured ones by 13% in the median and were mostly too high, most of all in the magnets Fe and FeSn, at 1.7 and 2.6 times the measured."}, "notes": ["These are the figures of the magnetic order that is given, and can change much with that order.", "The remaining notes are on the crystal's structure and ground state.", "r²SCAN binds trivalent Yb too weakly, by about 0.6 eV for each Yb atom beyond its usual error, and divalent YbCl₂ by 0.4, in our tests against measurement. It also puts Yb's filled 4f levels too high, which narrows the gap of a compound of divalent Yb or closes it."], "caution": "Some of these results are doubtful; see the notes after them.", "values": {"plasma_frequency_eV": null, "rms_fermi_velocity_1e5_m_per_s": null, "resistivity_times_mean_free_path_1e-16_ohm_m2": null}, "structure": {"origin_choice": 2, "cell": {"a": 4.336, "c": 9.248}, "sites": [["Yb", "2c", 0.25, 0.25, 0.2902], ["Te", "2a", 0.75, 0.25, 0], ["Te", "2c", 0.25, 0.25, 0.6323]], "relaxed_in": "r²SCAN+rVV10", "starting_structure": "a calculated one from the Materials Project"}, "ground_state": {"method": "r²SCAN+rVV10", "program": "dft", "energy_above_hull_meV_per_atom": 46, "magnetic_order": "antiferromagnetic", "kind_of_order_is_decided_in_this_method": false}, "notes_on_the_results": {"notes": ["The sums over the Fermi surface are at 300 K, without spin–orbit coupling, averaged over magnetic domains. The plasma frequency is Drude's, unscreened. All electrons are taken to have one mean free path λ, which isn't calculated. Correlations that make electrons heavier are left out. The figures below failed a check, so they are only a guide, and aren't given as values.", "The plasma frequency is 3.64 eV in the ab plane and 1.37 along c, with a root mean square of 3.08. The root-mean-square velocity is 2.35 × 10⁵ m/s. On their own k-mesh, these sums have 1.91 states per eV and atom at the Fermi level.", "The resistivity times λ is 14.7 × 10⁻¹⁶ Ω m² in the ab plane and 58.2 along c, with a harmonic mean of 19.6.", "The figures for the poorest direction aren't settled, since a plasma frequency differs by 0.42 eV between the two densest k-meshes that were used.", "These figures fail our check of the slopes at some points, where the interpolated ones are about 23% too shallow.", "The remaining notes are on the crystal's structure and ground state.", "The magnetic order is undecided, since the lowest states are too close to rank with confidence. DFT often gives a metal weak moments that the real one lacks, so this one's may not be real.", "In its magnetic order, a distortion strains the crystal by up to 0.6% and shifts atoms by up to 0.02 Å, which is averaged out in the structure that is given.", "With an open 4f shell on Yb, the crystal may really have a gap: in our tests r²SCAN left none in NaYbS₂, to which HSE06 gave 2.2 eV.", "Spin–orbit coupling takes the ground state's density of states at the Fermi level from 1.56 to 2.07 per eV per atom. So large a change may come from a sharp peak, and is then unreliable.", "Spin–orbit coupling takes the ground state's largest spin moment from 0.36 to 0.25 μB."]}, "run_times": {"this_property": ["r²SCAN+rVV10 single point with band energies, 42 runs (12 atoms, 256 k-points, spin-polarised): from 1.9 min (bands at 65 k-points) to 4.2 min (bands at 413 k-points) on 16 vCPUs (AMD EPYC), summing to 2.1 h.", "BoltzTraP2, band interpolation and Boltzmann transport, 4 runs (12 atoms): from 14 s (24 bands, 437 irreducible k-points) to 25 s (26 bands, 1,197 irreducible k-points) on 4 vCPUs (Intel Xeon), summing to 74 s.", "BoltzTraP2, band interpolation and Boltzmann transport, 2 runs (12 atoms, 26 bands): 46 s (3,271 irreducible k-points) and 4.5 min (9,073 irreducible k-points) on 32 vCPUs.", "Together these used 37 vCPU-hours."]}}